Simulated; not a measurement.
{"material": "amorphous Ge₃₂Sb₃₂Se₃₆", "nominal_atomic_percent": {"Ge": 32.0, "Sb": 32.0, "Se": 36.0}, "how_its_cells_were_made": "A learned potential (a NEP) cooled 6 melts of about 100 atoms (starting temperature 1200 K) at 0.7 K/ps, under 0.3 GPa, and another, PET-MAD, annealed them. VASP, in r²SCAN+rVV10 without spin, then relaxed each glass's atoms and volume at 0 K. The melts were cooled under a load, which was chosen to bring six trial glasses near their measured densities. So fast a quench leaves more disorder than a real glass has, and the composition may really crystallise or unmix.", "cells": 6, "density": {"method": "The volume that VASP's r²SCAN+rVV10 gave after the learned potential's quench.", "known_error": "It was about 4% under the measured density in 32 chalcogenide glasses and films.", "g_per_cm3": 5.31}, "thermal_conductivity": {"method": "Calculated by the harmonic theory of Allen and Feldman, in r²SCAN+rVV10 without spin, by our plane-wave PAW DFT code. That relaxed each cell's atoms again at its volume, to 0.003 eV/Å, and found its force constants by perturbation theory, at 300 eV and Γ. They were interpolated to 4×4×4 wavevectors, with the long-ranged forces of the Born charges. Those forces are left out in cells 1, 3, 4, 5 and 6, and the levels there are smeared by 0.05 eV. A mode's diffusivity sums its couplings to the others by the heat flux, and we gave that sum's delta function a Gaussian's standard deviation of 0.37 to 0.39 meV, which is four spacings of the lower half of the modes. The modes have Bose–Einstein statistics, and the structure is frozen at every temperature. Anharmonicity, the long free paths of sound waves, any electrons' heat and a film's interfaces are left out.", "known_error": "It usually reads low, and it failed its check on changes. For about 35 chalcogenide glasses and films at room temperature, it gave a median of about 0.75 of the measured value, and 0.6 to 1.15 for eight in ten. Most bulk selenides read about 0.7, as did Ge₂Sb₂Te₅, the best-measured film, while one laboratory's films and two Te-rich glasses mostly read high. It followed the changes among bulk Ge–Ga–Se glasses, but among like tellurides it did worse than assuming none. Other temperatures are unchecked, and many such glasses soften or crystallise below 600 K.", "numerical_tests": "In tests on about ten chalcogenide cells, another k-point moved the value at 300 K by up to 4%, and the recommended 500 eV by about 1% at most. Leaving out the Born charges' forces lowered it by 2 to 6%. VASP's force constants, with our own sum, gave 7% more in one cell. Twice the atoms moved GeSe₂'s by −1 ± 3%.", "at_300_k_w_per_m_k": 0.172, "its_standard_error_over_the_cells": 0.003, "by_cell_at_300_k_w_per_m_k": {"1": 0.18, "2": 0.171, "3": 0.179, "4": 0.162, "5": 0.175, "6": 0.165}, "thermal_diffusivity_at_300_k_mm2_per_s": 0.123, "by_temperature_w_per_m_k": {"100 K": 0.158, "150 K": 0.166, "200 K": 0.17, "250 K": 0.171, "300 K": 0.172, "400 K": 0.173, "500 K": 0.174, "600 K": 0.174}, "notes_on_the_results": {"cautions": ["Cell 5: Its response to a field was very uneven, or off by over 10% by the program's estimate, so it was run again without the field."]}}, "minimum_thermal_conductivity": {"method": "Cahill and Pohl's formula, for comparison, with the speeds of sound from Voigt's averages of VASP's r²SCAN+rVV10 elastic constants. For those a learned potential proposed how the ions follow a strain.", "known_error": "It reads high. For about 35 chalcogenides, the value at 300 K was a median 1.3 times the measured one, and 1.1 to 2.1 for eight in ten. Such cells' Young's moduli average about 14% under the measured ones, so the speeds are probably a little low.", "longitudinal_and_transverse_speeds_km_per_s": [2.77, 1.53], "at_300_k_w_per_m_k": 0.34, "at_high_temperature_w_per_m_k": 0.35}, "thermodynamics": {"method": "Our harmonic sums over the same r²SCAN+rVV10 modes of our DFT code, at constant volume.", "known_error": "They weren't checked against measurements. They leave out anharmonicity, expansion, the glass transition and the configurational entropy.", "heat_capacity_j_per_g_k": {"100 K": 0.202, "150 K": 0.236, "200 K": 0.251, "250 K": 0.259, "300 K": 0.264, "400 K": 0.269, "500 K": 0.271, "600 K": 0.272}, "vibrational_entropy_at_300_k_j_per_k_and_mole_of_atoms": 42.3, "zero_point_energy_mev_per_atom": 24.2}, "vibrations": {"method": "Our sums over the same harmonic r²SCAN+rVV10 modes and Allen–Feldman diffusivities of our DFT code, with the cells pooled. A participation ratio is 1 where all atoms share a mode's energy equally.", "known_error": "They weren't checked against measurements. In four cells of various glasses, VASP's wavenumbers agreed within about 5 cm⁻¹ (root mean square). So small a cell describes the lowest band poorly, and overstates a localised mode's participation ratio.", "columns": ["per cent of the modes", "their mean diffusivity in mm²/s", "per cent of the conductivity at 300 K", "their mean participation ratio at Γ", "per cent of the infrared intensity at Γ, by the Born charges of cell 2"], "by_wavenumber_per_cm": {"0 to 20": [1.6, 0.648, 8.5, 0.3, 1.2], "20 to 40": [7.8, 0.325, 21.6, 0.44, 2.5], "40 to 60": [11.8, 0.241, 24.0, 0.49, 4.7], "60 to 80": [12.7, 0.182, 19.6, 0.48, 4.7], "80 to 100": [10.5, 0.127, 11.1, 0.43, 6.8], "100 to 120": [7.1, 0.083, 4.9, 0.33, 6.3], "120 to 140": [5.6, 0.048, 2.2, 0.23, 5.6], "140 to 160": [7.1, 0.041, 2.4, 0.19, 7.5], "160 to 180": [6.6, 0.031, 1.6, 0.16, 14.1], "180 to 200": [6.8, 0.027, 1.5, 0.15, 12.0], "200 to 220": [6.9, 0.024, 1.3, 0.13, 10.3], "220 to 240": [5.4, 0.015, 0.6, 0.1, 8.1], "240 to 260": [4.7, 0.013, 0.5, 0.09, 7.4], "260 to 280": [3.4, 0.009, 0.2, 0.07, 5.2], "280 to 300": [1.7, 0.005, 0.1, 0.04, 2.9], "300 to 320": [0.2, 0.002, 0.0, 0.03, 0.5]}}, "run_times": ["r²SCAN+rVV10 relaxation, perturbation theory and Allen–Feldman sums in our DFT code, 5 runs (100 atoms): 850 to 1,017 s each on 16 vCPUs (AMD EPYC).", "r²SCAN+rVV10 relaxation, perturbation theory with a field and Allen–Feldman sums in our DFT code, 2 runs (100 atoms): 1,005 to 1,211 s each on 16 vCPUs (AMD EPYC)."]}